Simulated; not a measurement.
{"formula": "Ca2N", "space_group": "R-3m", "property": "relaxed structure and ground state", "method": {"name": "r²SCAN+D4", "program": "dft", "in_general": "The crystal is relaxed with density functional theory in a plane-wave PAW code, using r²SCAN+D4, with spin. That is r²SCAN, a meta-GGA functional, with the D4 correction for dispersion forces. DFT starts from a learned potential's guess (PET-MAD or PET-OMat) where that lies near the starting structure, and from the starting structure too where the guess goes far. A few collinear magnetic orders are tried wherever a moment survives, and the relaxation keeps the starting symmetry unless such an order lowers it. All this is at 0 K, for perfectly ordered crystals, without zero-point energy, spin–orbit coupling or a Hubbard U. D4 adds an attraction between pairs of atoms, whose strength goes by their elements, their numbers of neighbours and their estimated charges, and a term for triples. For many elements the pairs' strength can change abruptly with the number of neighbours, which put steps of up to 40 meV per atom in the energies of their measured crystals as we scaled the cells. Such steps turned up with Be, Na, Mg, K, Ca, Cr, Mn, Fe, Co, Ni, Rb, Sr, Tc, Ru, Pd, In, Sn, Cs, Ba, Eu, Re, Os, Tl and Pb, though seldom with some of them. Smaller ones, of up to about 7 meV per atom, also turned up with some of the other elements, most often Mo and W."}, "notes": ["The dispersion term of r²SCAN+D4 can change abruptly with an atom's number of neighbours. As we scaled measured crystals' cells, this put steps of up to 25 meV per atom in the energies of some with Ca. We didn't check this crystal or its elements' references for such a step. One could make its cell and energy wrong."], "values": {"volume_Å3_per_atom": 23.76, "density_g_per_cm3": 2.19, "formation_energy_eV_per_atom": -0.904, "band_gap_eV": 0.0, "magnetic_order": "none"}, "structure": {"cell": {"a": 3.583, "c": 19.234}, "sites": [["Ca", "6c", 0, 0, 0.2686], ["N", "3a", 0, 0, 0]], "relaxed_in": "r²SCAN+D4", "starting_structure": "a measured one from the Crystallography Open Database", "before_relaxation": {"space_group": "R-3m", "cell": {"a": 3.627, "c": 18.972}, "sites": [["Ca", "6c", 0, 0, 0.2663], ["N", "3a", 0, 0, 0]]}}, "measured": ["Measured at 298 K: a = 3.627 Å and c = 18.972 Å (Baker et al., Acta Crystallographica E, 2001; COD 2200084). The relaxed volume is 1.1% smaller. In the measured cell, the relaxed fractional coordinates put every atom within 0.05 Å of its measured place."], "notes_on_the_results": {"notes": ["Relaxed Ca₂N: space group R-3m, 3 atoms in the primitive cell, 23.76 Å³ per atom, 2.19 g/cm³", "Neighbours: Ca has 3 N at 2.41 Å [CaN₃, with angles of 96°]. N has 6 Ca at 2.41 Å [NCa₆ octahedron, angles 84 to 96°]. The shortest Ca–Ca distance is 3.24 Å.", "The strongest bonds, judged by their lengths, form layers, and the shortest contact between those is Ca–Ca at 4.43 Å.", "Formation energy: −0.904 eV per atom, from fcc Ca (space group Fm-3m) and N₂ molecules.", "Magnetism: no moments survive from a start with parallel spins. The first, coarse run had moments, which died in the relaxation.", "Band gap (r²SCAN+D4): none, so it is a metal. The density of states at the Fermi level, averaged over about 0.1 eV, is 0.26 per eV per atom."]}, "run_times": {"this_calculation": ["r²SCAN+D4 single point, 3 runs (3 atoms): from 3 s (500 k-points, light settings) to 7 s (500 k-points, spin-polarised, light settings) on 4 vCPUs, summing to 17 s.", "r²SCAN+D4 relaxation (3 atoms, 578 k-points, spin-polarised, 6 steps): 12 s on 4 vCPUs (AMD EPYC).", "r²SCAN+D4 relaxation (3 atoms, 3,200 k-points, 5 steps): 11 s on 16 vCPUs (AMD EPYC).", "r²SCAN+D4 single point with band energies (3 atoms, 722 k-points, bands at 300 k-points): 6 s on 4 vCPUs (AMD EPYC).", "Together these used 5.3 vCPU-minutes."]}}